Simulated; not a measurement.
{"formula": "MgCo2SbO6", "space_group": "R3", "property": "surface energy and band edges", "of": {"face": "(1 0 -1 7)", "terminations": ["O, with Mg (out of MgCoO) at 0.37 Å, O at 0.50 Å and Sb at 1.09 Å beneath it as cut", "O, with CoO (out of MgCoO) at 0.47 Å and Co at 1.08 Å beneath it as cut"]}, "method": {"name": "r²SCAN+U (U = 2.3 eV on Co) on a slab", "program": "dft"}, "notes": ["The cut isn't flat, but goes round some atoms.", "The cut breaks 12.3 Co–O (1.94 to 2.26 Å), 10.5 Mg–O (2.03 to 2.18 Å) and 1.8 Sb–O (2.00 Å) bonds per nm², for the two new faces together.", "The slab's two sides differ, so its energy and stress are their means, and any pair of numbers is in the order of the terminations.", "With a U, the d or f electrons at a face may have several states, and no other was sought.", "The slab is bare and stoichiometric. A learned potential (PET-OMat) chose its cut.", "The values leave out spin–orbit coupling.", "The remaining notes are on the crystal's structure and ground state.", "In our tests on oxides, the gap in r²SCAN with a U missed measured ones by 0.5 eV on average, and was about as often too wide as too narrow.", "r²SCAN+U can choose the wrong magnetic order, or give one to a crystal that really has none."], "caution": "Some of these results are doubtful; see the notes after them.", "values": {"mean_surface_energy_J_per_m2": null, "ionisation_energy_eV": null, "electron_affinity_eV": null}, "structure": {"cell": {"a": 5.066, "c": 13.924}, "sites": [["Mg", "3a", 0, 0, 0], ["Co", "3a", 0, 0, 0.2], ["Co", "3a", 0, 0, 0.7202], ["Sb", "3a", 0, 0, 0.5146], ["O", "9b", 0.0148, 0.305, 0.1126], ["O", "9b", 0.0342, 0.6883, 0.2702]], "relaxed_in": "r²SCAN+U (U = 2.3 eV on Co)", "starting_structure": "a calculated one from the Alexandria database", "slab": {"atoms": 90, "thickness_A": 16.3, "surface_cell": {"a": 5.07, "b": 11.52, "gamma": 102.7}}}, "ground_state": {"method": "r²SCAN+U", "program": "dft", "energy_above_hull_meV_per_atom": 33, "magnetic_order": "ferromagnetic"}, "notes_on_the_results": {"notes": ["As cut, the slab has an electric field inside, from a polar cut or from charge that passes between its sides, and it wasn't relaxed. Another termination of this face needn't have one. Such a field tilts a slab's levels, and makes its energy depend on its thickness. So its figures are unreliable, and none is given as a value."], "on_the_method": {"known_error": "None applies, since it gives no value."}}, "run_times": {"this_property": ["The learned potential PET-OMat, first guess at the structure, which DFT may not use (10 atoms): 8 s on 4 vCPUs (AMD EPYC).", "The learned potential PET-OMat, screening and relaxations of candidate slabs, 4 runs (at most 96 atoms): from 90 s (1 face) to 3.6 min (14 faces) on 16 vCPUs (AMD EPYC), summing to 8.7 min.", "r²SCAN+U single point, 9 runs (spin-polarised): from 42 s (50 atoms, 16 k-points, cell with vacuum) to 45 min (60 atoms, 88 k-points, cell with vacuum) on 16 vCPUs, summing to 95 min.", "r²SCAN+U single point, 4 runs (10 atoms, spin-polarised): from 35 s (96 k-points) to 62 s (108 k-points) on 4 vCPUs (Intel Xeon), summing to 3.2 min.", "r²SCAN+U single point (90 atoms, 55 k-points, spin-polarised, cell with vacuum): 37 min on 32 vCPUs (Intel Xeon).", "r²SCAN+U single point with band energies (10 atoms, 4×4×4 k-mesh, bands at 1 k-point, spin-polarised): 13 s on 4 vCPUs (Intel Xeon).", "HSE06 single point with band energies (10 atoms, 4×4×4 k-mesh, bands at 2 k-points, spin-polarised): 45 s on 16 vCPUs (AMD EPYC).", "Together these used 48 vCPU-hours.", "These runs were for 4 cuts of its faces together."]}}